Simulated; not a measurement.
{"series": "A film of polar (Pca2₁) Hf₀.₅Zr₀.₅O₂ (001), 8 cation planes thick, at the polar bulk's lattice, between two like electrodes, with 1/2 N added for each outermost cation at the top face", "what_changes": "both electrodes", "about": "These values are gathered from the members' own records, and the series may have further members that aren't given here. A pair of members is compared in the methods that have both. The methods disagree on it if two put it in opposite orders, each by more than any stated margin, and it's otherwise too close to tell if one is within that margin. Signs are counted likewise. A percentage is null where the mean size is within the margin. Agreement between methods doesn't show that they're right.", "quantities": [{"quantity": "the electron barrier at the top electrode, with the polarisation pointing towards it, with HSE06's band edges, in eV", "methods_and_checks": ["Each is a shorted, periodic stack at 0 K, relaxed in r²SCAN+rVV10 in VASP from one domain, with interfaces that the learned potential PET-MAD proposed. The other methods are single points on that structure. The electrodes are strained onto the film, by amounts and in cells that can differ between members. An alloy is one ordered arrangement. A stack with an electrode of pure Fe, Co or Ni has collinear spin, and any other has no spin, even if it's magnetic. A barrier is the distance from the Fermi level to the film's band edge, extrapolated to its outermost cations along the straight line of the electrostatic potential at its middle's atoms, whose slope is the field. In a polar (001) fluorite that line is fitted with a tail from each face, which falls to 31% a plane, so its field is the one that the middle would have without the faces' distortions. The values with HSE06's edges are r²SCAN+rVV10's, moved by HSE06's shift of the edge in the film's bulk, so for one bulk their changes are r²SCAN+rVV10's own. These ideal interfaces miss our marks against measured ones, which are rough, oxidised and full of defects. Our 52 barriers with HSE06's edges are a mean of 0.6 eV (28%) off, counting three that we couldn't calculate as wholly wrong, and their changes between electrodes 0.47 eV (94%), with 71% of signs right. In GaN the Fermi level always came out too near the valence band, by up to 1.2 eV. In our own tests, HSE06 in the whole stack differed from its edges alone by a mean of 0.15 eV, and by up to 0.7 (25%). An electrode twice as thick moved two stacks' barriers by up to 0.07 eV (3%), and Quantum ESPRESSO matched VASP's PBEsol barriers to a mean of 0.01 eV (under 1%). Faces of nearly the same energy can have very different barriers, and the search can miss a lower one. Between HfO₂, Hf₀.₅Zr₀.₅O₂ and ZrO₂ on one electrode, beyond the usual shift between those films, 30% of the barriers differed by over 0.25 eV (14% of their mean), and the worst by 2.5 eV, which can reverse the change on switching. So such a difference may come from the face that was found, and not from the film or electrode."], "members": [{"member": "Mo(110)", "note": "Its cell has 79 Å², with an electrode strained by up to 3%.", "HSE06's edges on r²SCAN+rVV10's line-up": 2.13}, {"member": "N-ended TiN(111)", "note": "Its cell has 79 Å², with an electrode strained by up to 1%. The film is reconstructed at the face that the polarisation points towards, which can move a barrier by several tenths of an eV. It has doubts on a distorted electrode.", "HSE06's edges on r²SCAN+rVV10's line-up": 3.97}, {"member": "O-ended IrO₂(100)", "note": "Its cell has 79 Å², with an electrode strained by up to 5%. The film is reconstructed at both faces, which can move a barrier by several tenths of an eV. It has doubts on a distorted electrode and spin.", "HSE06's edges on r²SCAN+rVV10's line-up": 3.15}, {"member": "O-ended RuO₂(100)", "note": "Its cell has 79 Å², with an electrode strained by up to 4%. The film is reconstructed at both faces, which can move a barrier by several tenths of an eV. It has doubts on spin.", "HSE06's edges on r²SCAN+rVV10's line-up": 3.78}, {"member": "RuAl(110)", "note": "Its cell has 79 Å², with an electrode strained by up to 3%. The film is reconstructed at the face that the polarisation points towards, which can move a barrier by several tenths of an eV.", "HSE06's edges on r²SCAN+rVV10's line-up": 1.81}, {"member": "Si-ended CoSi₂(001)", "note": "Its cell has 26 Å², with an electrode strained by up to 5%. The film is reconstructed at the face that the polarisation points towards, which can move a barrier by several tenths of an eV.", "HSE06's edges on r²SCAN+rVV10's line-up": 1.41}, {"member": "Ta-ended TaN(111)", "note": "Its cell has 79 Å², with an electrode strained by up to 3%. The film is reconstructed at the face that the polarisation points towards, which can move a barrier by several tenths of an eV. It has doubts on a distorted electrode.", "HSE06's edges on r²SCAN+rVV10's line-up": 1.41}, {"member": "Ti-ended TiN(111)", "note": "Its cell has 79 Å², with an electrode strained by up to 1%. The film is reconstructed at the face that the polarisation points towards, which can move a barrier by several tenths of an eV. It has doubts on the k-mesh, spin, carriers that may spill into the film in r²SCAN+rVV10 and a barrier that electrons in the film probably pin.", "HSE06's edges on r²SCAN+rVV10's line-up": 0.67}, {"member": "W(110)", "note": "Its cell has 79 Å², with an electrode strained by up to 2%. It has doubts on the k-mesh.", "HSE06's edges on r²SCAN+rVV10's line-up": 2.38}]}, {"quantity": "the electron barrier at the top electrode, with the polarisation pointing towards it, in eV", "methods_and_checks": ["Each is a shorted, periodic stack at 0 K, relaxed in r²SCAN+rVV10 in VASP from one domain, with interfaces that the learned potential PET-MAD proposed. The other methods are single points on that structure. The electrodes are strained onto the film, by amounts and in cells that can differ between members. An alloy is one ordered arrangement. A stack with an electrode of pure Fe, Co or Ni has collinear spin, and any other has no spin, even if it's magnetic. A barrier is the distance from the Fermi level to the film's band edge, extrapolated to its outermost cations along the straight line of the electrostatic potential at its middle's atoms, whose slope is the field. In a polar (001) fluorite that line is fitted with a tail from each face, which falls to 31% a plane, so its field is the one that the middle would have without the faces' distortions. These ideal interfaces miss our marks against measured ones, which are rough, oxidised and full of defects. Our 52 barriers with HSE06's edges are a mean of 0.6 eV (28%) off, counting three that we couldn't calculate as wholly wrong, and their changes between electrodes 0.47 eV (94%), with 71% of signs right. In GaN the Fermi level always came out too near the valence band, by up to 1.2 eV. In our own tests, HSE06 in the whole stack differed from its edges alone by a mean of 0.15 eV, and by up to 0.7 (25%). An electrode twice as thick moved two stacks' barriers by up to 0.07 eV (3%), and Quantum ESPRESSO matched VASP's PBEsol barriers to a mean of 0.01 eV (under 1%). Faces of nearly the same energy can have very different barriers, and the search can miss a lower one. Between HfO₂, Hf₀.₅Zr₀.₅O₂ and ZrO₂ on one electrode, beyond the usual shift between those films, 30% of the barriers differed by over 0.25 eV (14% of their mean), and the worst by 2.5 eV, which can reverse the change on switching. So such a difference may come from the face that was found, and not from the film or electrode."], "members": [{"member": "Mo(110)", "note": "Its cell has 79 Å², with an electrode strained by up to 3%.", "r²SCAN+rVV10": 1.71, "PBEsol": 1.47, "LDA": 1.43, "RPBE": 1.53, "TASK": 2.03}, {"member": "N-ended TiN(111)", "note": "Its cell has 79 Å², with an electrode strained by up to 1%. The film is reconstructed at the face that the polarisation points towards, which can move a barrier by several tenths of an eV. It has doubts on a distorted electrode.", "r²SCAN+rVV10": 3.55, "PBEsol": 3.21, "LDA": 3.17, "RPBE": 3.27, "TASK": 4.01}, {"member": "O-ended IrO₂(100)", "note": "Its cell has 79 Å², with an electrode strained by up to 5%. The film is reconstructed at both faces, which can move a barrier by several tenths of an eV. It has doubts on a distorted electrode and spin.", "r²SCAN+rVV10": 2.73, "PBEsol": 2.31, "LDA": 2.26, "RPBE": 2.42, "TASK": 3.25}, {"member": "O-ended RuO₂(100)", "note": "Its cell has 79 Å², with an electrode strained by up to 4%. The film is reconstructed at both faces, which can move a barrier by several tenths of an eV. It has doubts on spin.", "r²SCAN+rVV10": 3.36, "PBEsol": 2.91, "LDA": 2.85, "RPBE": 3.03, "TASK": 3.9}, {"member": "RuAl(110)", "note": "Its cell has 79 Å², with an electrode strained by up to 3%. The film is reconstructed at the face that the polarisation points towards, which can move a barrier by several tenths of an eV.", "r²SCAN+rVV10": 1.39, "PBEsol": 1.23, "LDA": 1.14, "RPBE": 1.24, "TASK": 1.7}, {"member": "Si-ended CoSi₂(001)", "note": "Its cell has 26 Å², with an electrode strained by up to 5%. The film is reconstructed at the face that the polarisation points towards, which can move a barrier by several tenths of an eV.", "r²SCAN+rVV10": 0.99, "PBEsol": 0.81, "LDA": 0.74, "RPBE": 0.88, "TASK": 1.3}, {"member": "Ta-ended TaN(111)", "note": "Its cell has 79 Å², with an electrode strained by up to 3%. The film is reconstructed at the face that the polarisation points towards, which can move a barrier by several tenths of an eV. It has doubts on a distorted electrode.", "r²SCAN+rVV10": 0.99, "PBEsol": 0.76, "LDA": 0.72, "RPBE": 0.82, "TASK": 1.32}, {"member": "Ti-ended TiN(111)", "note": "Its cell has 79 Å², with an electrode strained by up to 1%. The film is reconstructed at the face that the polarisation points towards, which can move a barrier by several tenths of an eV. It has doubts on the k-mesh, spin, carriers that may spill into the film in r²SCAN+rVV10 and a barrier that electrons in the film probably pin.", "r²SCAN+rVV10": 0.25, "PBEsol": 0.24, "LDA": 0.23, "RPBE": 0.22, "TASK": 0.22}, {"member": "W(110)", "note": "Its cell has 79 Å², with an electrode strained by up to 2%. It has doubts on the k-mesh.", "r²SCAN+rVV10": 1.96, "PBEsol": 1.69, "LDA": 1.63, "RPBE": 1.76, "TASK": 2.31}], "agreement": {"margin": 0.05, "all methods": {"on_each_member's_sign": {"agree": 9, "disagree": 0}, "on_each_pair's_order": {"agree": 35, "disagree": 0, "too_close_to_tell": 1}}, "PBEsol against r²SCAN+rVV10": {"on_each_member's_sign": {"agree": 9, "disagree": 0}, "on_each_pair's_order": {"agree": 35, "disagree": 0, "too_close_to_tell": 1}, "mean_difference": -0.256, "mean_absolute_difference_as_percent_of_the_mean_size": 13.6, "mean_absolute_difference_in_changes_between_members_as_percent_of_their_mean_size": 11.9}, "LDA against r²SCAN+rVV10": {"on_each_member's_sign": {"agree": 9, "disagree": 0}, "on_each_pair's_order": {"agree": 35, "disagree": 0, "too_close_to_tell": 1}, "mean_difference": -0.307, "mean_absolute_difference_as_percent_of_the_mean_size": 16.3, "mean_absolute_difference_in_changes_between_members_as_percent_of_their_mean_size": 12.1}, "RPBE against r²SCAN+rVV10": {"on_each_member's_sign": {"agree": 9, "disagree": 0}, "on_each_pair's_order": {"agree": 35, "disagree": 0, "too_close_to_tell": 1}, "mean_difference": -0.196, "mean_absolute_difference_as_percent_of_the_mean_size": 10.4, "mean_absolute_difference_in_changes_between_members_as_percent_of_their_mean_size": 8.6}, "TASK against r²SCAN+rVV10": {"on_each_member's_sign": {"agree": 9, "disagree": 0}, "on_each_pair's_order": {"agree": 35, "disagree": 0, "too_close_to_tell": 1}, "mean_difference": 0.346, "mean_absolute_difference_as_percent_of_the_mean_size": 18.7, "mean_absolute_difference_in_changes_between_members_as_percent_of_their_mean_size": 13.3}}}, {"quantity": "the electron barrier at the top electrode, with the polarisation pointing away from it, with HSE06's band edges, in eV", "methods_and_checks": ["Each is a shorted, periodic stack at 0 K, relaxed in r²SCAN+rVV10 in VASP from one domain, with interfaces that the learned potential PET-MAD proposed. The other methods are single points on that structure. The electrodes are strained onto the film, by amounts and in cells that can differ between members. An alloy is one ordered arrangement. A stack with an electrode of pure Fe, Co or Ni has collinear spin, and any other has no spin, even if it's magnetic. A barrier is the distance from the Fermi level to the film's band edge, extrapolated to its outermost cations along the straight line of the electrostatic potential at its middle's atoms, whose slope is the field. In a polar (001) fluorite that line is fitted with a tail from each face, which falls to 31% a plane, so its field is the one that the middle would have without the faces' distortions. The values with HSE06's edges are r²SCAN+rVV10's, moved by HSE06's shift of the edge in the film's bulk, so for one bulk their changes are r²SCAN+rVV10's own. These ideal interfaces miss our marks against measured ones, which are rough, oxidised and full of defects. Our 52 barriers with HSE06's edges are a mean of 0.6 eV (28%) off, counting three that we couldn't calculate as wholly wrong, and their changes between electrodes 0.47 eV (94%), with 71% of signs right. In GaN the Fermi level always came out too near the valence band, by up to 1.2 eV. In our own tests, HSE06 in the whole stack differed from its edges alone by a mean of 0.15 eV, and by up to 0.7 (25%). An electrode twice as thick moved two stacks' barriers by up to 0.07 eV (3%), and Quantum ESPRESSO matched VASP's PBEsol barriers to a mean of 0.01 eV (under 1%). Faces of nearly the same energy can have very different barriers, and the search can miss a lower one. Between HfO₂, Hf₀.₅Zr₀.₅O₂ and ZrO₂ on one electrode, beyond the usual shift between those films, 30% of the barriers differed by over 0.25 eV (14% of their mean), and the worst by 2.5 eV, which can reverse the change on switching. So such a difference may come from the face that was found, and not from the film or electrode."], "members": [{"member": "Mo(110)", "note": "Its cell has 79 Å², with an electrode strained by up to 3%.", "HSE06's edges on r²SCAN+rVV10's line-up": 1.87}, {"member": "N-ended TiN(111)", "note": "Its cell has 79 Å², with an electrode strained by up to 1%. The film is reconstructed at the face that the polarisation points towards, which can move a barrier by several tenths of an eV. It has doubts on a distorted electrode.", "HSE06's edges on r²SCAN+rVV10's line-up": 2.83}, {"member": "O-ended IrO₂(100)", "note": "Its cell has 79 Å², with an electrode strained by up to 5%. The film is reconstructed at both faces, which can move a barrier by several tenths of an eV. It has doubts on a distorted electrode and spin.", "HSE06's edges on r²SCAN+rVV10's line-up": 3.39}, {"member": "O-ended RuO₂(100)", "note": "Its cell has 79 Å², with an electrode strained by up to 4%. The film is reconstructed at both faces, which can move a barrier by several tenths of an eV. It has doubts on spin.", "HSE06's edges on r²SCAN+rVV10's line-up": 3.82}, {"member": "RuAl(110)", "note": "Its cell has 79 Å², with an electrode strained by up to 3%. The film is reconstructed at the face that the polarisation points towards, which can move a barrier by several tenths of an eV.", "HSE06's edges on r²SCAN+rVV10's line-up": 2.18}, {"member": "Si-ended CoSi₂(001)", "note": "Its cell has 26 Å², with an electrode strained by up to 5%. The film is reconstructed at the face that the polarisation points towards, which can move a barrier by several tenths of an eV.", "HSE06's edges on r²SCAN+rVV10's line-up": 1.62}, {"member": "Ta-ended TaN(111)", "note": "Its cell has 79 Å², with an electrode strained by up to 3%. The film is reconstructed at the face that the polarisation points towards, which can move a barrier by several tenths of an eV. It has doubts on a distorted electrode.", "HSE06's edges on r²SCAN+rVV10's line-up": 1.47}, {"member": "Ti-ended TiN(111)", "note": "Its cell has 79 Å², with an electrode strained by up to 1%. The film is reconstructed at the face that the polarisation points towards, which can move a barrier by several tenths of an eV. It has doubts on the k-mesh, spin, carriers that may spill into the film in r²SCAN+rVV10 and a barrier that electrons in the film probably pin.", "HSE06's edges on r²SCAN+rVV10's line-up": 1.61}, {"member": "W(110)", "note": "Its cell has 79 Å², with an electrode strained by up to 2%. It has doubts on the k-mesh.", "HSE06's edges on r²SCAN+rVV10's line-up": 2.17}]}, {"quantity": "the electron barrier at the top electrode, with the polarisation pointing away from it, in eV", "methods_and_checks": ["Each is a shorted, periodic stack at 0 K, relaxed in r²SCAN+rVV10 in VASP from one domain, with interfaces that the learned potential PET-MAD proposed. The other methods are single points on that structure. The electrodes are strained onto the film, by amounts and in cells that can differ between members. An alloy is one ordered arrangement. A stack with an electrode of pure Fe, Co or Ni has collinear spin, and any other has no spin, even if it's magnetic. A barrier is the distance from the Fermi level to the film's band edge, extrapolated to its outermost cations along the straight line of the electrostatic potential at its middle's atoms, whose slope is the field. In a polar (001) fluorite that line is fitted with a tail from each face, which falls to 31% a plane, so its field is the one that the middle would have without the faces' distortions. These ideal interfaces miss our marks against measured ones, which are rough, oxidised and full of defects. Our 52 barriers with HSE06's edges are a mean of 0.6 eV (28%) off, counting three that we couldn't calculate as wholly wrong, and their changes between electrodes 0.47 eV (94%), with 71% of signs right. In GaN the Fermi level always came out too near the valence band, by up to 1.2 eV. In our own tests, HSE06 in the whole stack differed from its edges alone by a mean of 0.15 eV, and by up to 0.7 (25%). An electrode twice as thick moved two stacks' barriers by up to 0.07 eV (3%), and Quantum ESPRESSO matched VASP's PBEsol barriers to a mean of 0.01 eV (under 1%). Faces of nearly the same energy can have very different barriers, and the search can miss a lower one. Between HfO₂, Hf₀.₅Zr₀.₅O₂ and ZrO₂ on one electrode, beyond the usual shift between those films, 30% of the barriers differed by over 0.25 eV (14% of their mean), and the worst by 2.5 eV, which can reverse the change on switching. So such a difference may come from the face that was found, and not from the film or electrode."], "members": [{"member": "Mo(110)", "note": "Its cell has 79 Å², with an electrode strained by up to 3%.", "r²SCAN+rVV10": 1.45, "PBEsol": 1.2, "LDA": 1.16, "RPBE": 1.27, "TASK": 1.77}, {"member": "N-ended TiN(111)", "note": "Its cell has 79 Å², with an electrode strained by up to 1%. The film is reconstructed at the face that the polarisation points towards, which can move a barrier by several tenths of an eV. It has doubts on a distorted electrode.", "r²SCAN+rVV10": 2.41, "PBEsol": 2.11, "LDA": 2.1, "RPBE": 2.17, "TASK": 2.8}, {"member": "O-ended IrO₂(100)", "note": "Its cell has 79 Å², with an electrode strained by up to 5%. The film is reconstructed at both faces, which can move a barrier by several tenths of an eV. It has doubts on a distorted electrode and spin.", "r²SCAN+rVV10": 2.97, "PBEsol": 2.52, "LDA": 2.47, "RPBE": 2.62, "TASK": 3.51}, {"member": "O-ended RuO₂(100)", "note": "Its cell has 79 Å², with an electrode strained by up to 4%. The film is reconstructed at both faces, which can move a barrier by several tenths of an eV. It has doubts on spin.", "r²SCAN+rVV10": 3.4, "PBEsol": 2.93, "LDA": 2.89, "RPBE": 3.04, "TASK": 3.94}, {"member": "RuAl(110)", "note": "Its cell has 79 Å², with an electrode strained by up to 3%. The film is reconstructed at the face that the polarisation points towards, which can move a barrier by several tenths of an eV.", "r²SCAN+rVV10": 1.76, "PBEsol": 1.51, "LDA": 1.46, "RPBE": 1.56, "TASK": 2.1}, {"member": "Si-ended CoSi₂(001)", "note": "Its cell has 26 Å², with an electrode strained by up to 5%. The film is reconstructed at the face that the polarisation points towards, which can move a barrier by several tenths of an eV.", "r²SCAN+rVV10": 1.19, "PBEsol": 1.01, "LDA": 0.95, "RPBE": 1.06, "TASK": 1.44}, {"member": "Ta-ended TaN(111)", "note": "Its cell has 79 Å², with an electrode strained by up to 3%. The film is reconstructed at the face that the polarisation points towards, which can move a barrier by several tenths of an eV. It has doubts on a distorted electrode.", "r²SCAN+rVV10": 1.05, "PBEsol": 0.86, "LDA": 0.83, "RPBE": 0.91, "TASK": 1.34}, {"member": "Ti-ended TiN(111)", "note": "Its cell has 79 Å², with an electrode strained by up to 1%. The film is reconstructed at the face that the polarisation points towards, which can move a barrier by several tenths of an eV. It has doubts on the k-mesh, spin, carriers that may spill into the film in r²SCAN+rVV10 and a barrier that electrons in the film probably pin.", "r²SCAN+rVV10": 1.19, "PBEsol": 1.04, "LDA": 1.03, "RPBE": 1.08, "TASK": 1.42}, {"member": "W(110)", "note": "Its cell has 79 Å², with an electrode strained by up to 2%. It has doubts on the k-mesh.", "r²SCAN+rVV10": 1.74, "PBEsol": 1.47, "LDA": 1.42, "RPBE": 1.53, "TASK": 2.1}], "agreement": {"margin": 0.05, "all methods": {"on_each_member's_sign": {"agree": 9, "disagree": 0}, "on_each_pair's_order": {"agree": 34, "disagree": 0, "too_close_to_tell": 2}}, "PBEsol against r²SCAN+rVV10": {"on_each_member's_sign": {"agree": 9, "disagree": 0}, "on_each_pair's_order": {"agree": 34, "disagree": 0, "too_close_to_tell": 2}, "mean_difference": -0.279, "mean_absolute_difference_as_percent_of_the_mean_size": 14.6, "mean_absolute_difference_in_changes_between_members_as_percent_of_their_mean_size": 13.3}, "LDA against r²SCAN+rVV10": {"on_each_member's_sign": {"agree": 9, "disagree": 0}, "on_each_pair's_order": {"agree": 34, "disagree": 0, "too_close_to_tell": 2}, "mean_difference": -0.317, "mean_absolute_difference_as_percent_of_the_mean_size": 16.6, "mean_absolute_difference_in_changes_between_members_as_percent_of_their_mean_size": 13.8}, "RPBE against r²SCAN+rVV10": {"on_each_member's_sign": {"agree": 9, "disagree": 0}, "on_each_pair's_order": {"agree": 34, "disagree": 0, "too_close_to_tell": 2}, "mean_difference": -0.213, "mean_absolute_difference_as_percent_of_the_mean_size": 11.2, "mean_absolute_difference_in_changes_between_members_as_percent_of_their_mean_size": 10.8}, "TASK against r²SCAN+rVV10": {"on_each_member's_sign": {"agree": 9, "disagree": 0}, "on_each_pair's_order": {"agree": 34, "disagree": 0, "too_close_to_tell": 2}, "mean_difference": 0.362, "mean_absolute_difference_as_percent_of_the_mean_size": 19.0, "mean_absolute_difference_in_changes_between_members_as_percent_of_their_mean_size": 13.4}}}, {"quantity": "the upward polarisation in the film's middle, as a share of the bulk's at the same strain, after relaxing from the upward state", "methods_and_checks": ["Each is a shorted, periodic stack at 0 K, relaxed in r²SCAN+rVV10 in VASP from one domain, with interfaces that the learned potential PET-MAD proposed. The other methods are single points on that structure. The electrodes are strained onto the film, by amounts and in cells that can differ between members. An alloy is one ordered arrangement. A stack with an electrode of pure Fe, Co or Ni has collinear spin, and any other has no spin, even if it's magnetic. The barriers' changes on switching also miss our mark. Eight are a mean of 0.7 eV (130%) from measured ones, which is worse than guessing no change. SrRuO₃'s screening length on BaTiO₃ is 2.1 and 3.4 times two measured ones. An electrode twice as thick moved two stacks' changes by 0.05 eV (14 and 10%). Faces of nearly the same energy can have very different barriers, and the search can miss a lower one. Between HfO₂, Hf₀.₅Zr₀.₅O₂ and ZrO₂ on one electrode, beyond the usual shift between those films, 30% of the barriers differed by over 0.25 eV (14% of their mean), and the worst by 2.5 eV, which can reverse the change on switching. So such a difference may come from the face that was found, and not from the film or electrode."], "members": [{"member": "Mo(110)", "note": "Its cell has 79 Å², with an electrode strained by up to 3%.", "r²SCAN+rVV10": 1.01}, {"member": "N-ended TiN(111)", "note": "Its cell has 79 Å², with an electrode strained by up to 1%. The film is reconstructed at the face that the polarisation points towards, which can move a barrier by several tenths of an eV. It has doubts on a distorted electrode.", "r²SCAN+rVV10": 1.17}, {"member": "O-ended IrO₂(100)", "note": "Its cell has 79 Å², with an electrode strained by up to 5%. The film is reconstructed at both faces, which can move a barrier by several tenths of an eV. It has doubts on a distorted electrode and spin.", "r²SCAN+rVV10": 0.86}, {"member": "O-ended RuO₂(100)", "note": "Its cell has 79 Å², with an electrode strained by up to 4%. The film is reconstructed at both faces, which can move a barrier by several tenths of an eV. It has doubts on spin.", "r²SCAN+rVV10": 0.96}, {"member": "RuAl(110)", "note": "Its cell has 79 Å², with an electrode strained by up to 3%. The film is reconstructed at the face that the polarisation points towards, which can move a barrier by several tenths of an eV.", "r²SCAN+rVV10": 0.96}, {"member": "Si-ended CoSi₂(001)", "note": "Its cell has 26 Å², with an electrode strained by up to 5%. The film is reconstructed at the face that the polarisation points towards, which can move a barrier by several tenths of an eV.", "r²SCAN+rVV10": 0.92}, {"member": "Ta-ended TaN(111)", "note": "Its cell has 79 Å², with an electrode strained by up to 3%. The film is reconstructed at the face that the polarisation points towards, which can move a barrier by several tenths of an eV. It has doubts on a distorted electrode.", "r²SCAN+rVV10": 1.0}, {"member": "Ti-ended TiN(111)", "note": "Its cell has 79 Å², with an electrode strained by up to 1%. The film is reconstructed at the face that the polarisation points towards, which can move a barrier by several tenths of an eV. It has doubts on the k-mesh, spin, carriers that may spill into the film in r²SCAN+rVV10 and a barrier that electrons in the film probably pin.", "r²SCAN+rVV10": 0.89}, {"member": "W(110)", "note": "Its cell has 79 Å², with an electrode strained by up to 2%. It has doubts on the k-mesh.", "r²SCAN+rVV10": 1.06}]}, {"quantity": "the downward polarisation in the film's middle, as a share of the bulk's at the same strain, after relaxing from the downward state", "methods_and_checks": ["Each is a shorted, periodic stack at 0 K, relaxed in r²SCAN+rVV10 in VASP from one domain, with interfaces that the learned potential PET-MAD proposed. The other methods are single points on that structure. The electrodes are strained onto the film, by amounts and in cells that can differ between members. An alloy is one ordered arrangement. A stack with an electrode of pure Fe, Co or Ni has collinear spin, and any other has no spin, even if it's magnetic. The barriers' changes on switching also miss our mark. Eight are a mean of 0.7 eV (130%) from measured ones, which is worse than guessing no change. SrRuO₃'s screening length on BaTiO₃ is 2.1 and 3.4 times two measured ones. An electrode twice as thick moved two stacks' changes by 0.05 eV (14 and 10%). Faces of nearly the same energy can have very different barriers, and the search can miss a lower one. Between HfO₂, Hf₀.₅Zr₀.₅O₂ and ZrO₂ on one electrode, beyond the usual shift between those films, 30% of the barriers differed by over 0.25 eV (14% of their mean), and the worst by 2.5 eV, which can reverse the change on switching. So such a difference may come from the face that was found, and not from the film or electrode."], "members": [{"member": "Mo(110)", "note": "Its cell has 79 Å², with an electrode strained by up to 3%.", "r²SCAN+rVV10": 1.01}, {"member": "N-ended TiN(111)", "note": "Its cell has 79 Å², with an electrode strained by up to 1%. The film is reconstructed at the face that the polarisation points towards, which can move a barrier by several tenths of an eV. It has doubts on a distorted electrode.", "r²SCAN+rVV10": 1.32}, {"member": "O-ended IrO₂(100)", "note": "Its cell has 79 Å², with an electrode strained by up to 5%. The film is reconstructed at both faces, which can move a barrier by several tenths of an eV. It has doubts on a distorted electrode and spin.", "r²SCAN+rVV10": 0.72}, {"member": "O-ended RuO₂(100)", "note": "Its cell has 79 Å², with an electrode strained by up to 4%. The film is reconstructed at both faces, which can move a barrier by several tenths of an eV. It has doubts on spin.", "r²SCAN+rVV10": 0.71}, {"member": "RuAl(110)", "note": "Its cell has 79 Å², with an electrode strained by up to 3%. The film is reconstructed at the face that the polarisation points towards, which can move a barrier by several tenths of an eV.", "r²SCAN+rVV10": 0.98}, {"member": "Si-ended CoSi₂(001)", "note": "Its cell has 26 Å², with an electrode strained by up to 5%. The film is reconstructed at the face that the polarisation points towards, which can move a barrier by several tenths of an eV.", "r²SCAN+rVV10": 1.06}, {"member": "Ta-ended TaN(111)", "note": "Its cell has 79 Å², with an electrode strained by up to 3%. The film is reconstructed at the face that the polarisation points towards, which can move a barrier by several tenths of an eV. It has doubts on a distorted electrode.", "r²SCAN+rVV10": 1.12}, {"member": "Ti-ended TiN(111)", "note": "Its cell has 79 Å², with an electrode strained by up to 1%. The film is reconstructed at the face that the polarisation points towards, which can move a barrier by several tenths of an eV. It has doubts on the k-mesh, spin, carriers that may spill into the film in r²SCAN+rVV10 and a barrier that electrons in the film probably pin.", "r²SCAN+rVV10": 0.85}, {"member": "W(110)", "note": "Its cell has 79 Å², with an electrode strained by up to 2%. It has doubts on the k-mesh.", "r²SCAN+rVV10": 1.04}]}, {"quantity": "the top electrode's electron barrier with the polarisation pointing away from it, less that with it pointing towards it, in eV", "methods_and_checks": ["Each is a shorted, periodic stack at 0 K, relaxed in r²SCAN+rVV10 in VASP from one domain, with interfaces that the learned potential PET-MAD proposed. The other methods are single points on that structure. The electrodes are strained onto the film, by amounts and in cells that can differ between members. An alloy is one ordered arrangement. A stack with an electrode of pure Fe, Co or Ni has collinear spin, and any other has no spin, even if it's magnetic. A barrier is the distance from the Fermi level to the film's band edge, extrapolated to its outermost cations along the straight line of the electrostatic potential at its middle's atoms, whose slope is the field. In a polar (001) fluorite that line is fitted with a tail from each face, which falls to 31% a plane, so its field is the one that the middle would have without the faces' distortions. A cubic electrode on a perovskite starts from one registry in both polarities, and otherwise each polarity has its own lowest interfaces. A change in their bonding can outweigh the imperfect screening, and reverse the sign. The barriers' changes on switching also miss our mark. Eight are a mean of 0.7 eV (130%) from measured ones, which is worse than guessing no change. SrRuO₃'s screening length on BaTiO₃ is 2.1 and 3.4 times two measured ones. An electrode twice as thick moved two stacks' changes by 0.05 eV (14 and 10%). Faces of nearly the same energy can have very different barriers, and the search can miss a lower one. Between HfO₂, Hf₀.₅Zr₀.₅O₂ and ZrO₂ on one electrode, beyond the usual shift between those films, 30% of the barriers differed by over 0.25 eV (14% of their mean), and the worst by 2.5 eV, which can reverse the change on switching. So such a difference may come from the face that was found, and not from the film or electrode."], "members": [{"member": "Mo(110)", "note": "Its cell has 79 Å², with an electrode strained by up to 3%.", "r²SCAN+rVV10": -0.27, "PBEsol": -0.27, "LDA": -0.27, "RPBE": -0.26, "TASK": -0.26}, {"member": "N-ended TiN(111)", "note": "Its cell has 79 Å², with an electrode strained by up to 1%. The film is reconstructed at the face that the polarisation points towards, which can move a barrier by several tenths of an eV. It has doubts on a distorted electrode.", "r²SCAN+rVV10": -1.14, "PBEsol": -1.1, "LDA": -1.08, "RPBE": -1.1, "TASK": -1.22}, {"member": "O-ended IrO₂(100)", "note": "Its cell has 79 Å², with an electrode strained by up to 5%. The film is reconstructed at both faces, which can move a barrier by several tenths of an eV. It has doubts on a distorted electrode and spin.", "r²SCAN+rVV10": 0.24, "PBEsol": 0.21, "LDA": 0.21, "RPBE": 0.2, "TASK": 0.26}, {"member": "O-ended RuO₂(100)", "note": "Its cell has 79 Å², with an electrode strained by up to 4%. The film is reconstructed at both faces, which can move a barrier by several tenths of an eV. It has doubts on spin.", "r²SCAN+rVV10": 0.05, "PBEsol": 0.02, "LDA": 0.03, "RPBE": 0.01, "TASK": 0.05}, {"member": "RuAl(110)", "note": "Its cell has 79 Å², with an electrode strained by up to 3%. The film is reconstructed at the face that the polarisation points towards, which can move a barrier by several tenths of an eV.", "r²SCAN+rVV10": 0.37, "PBEsol": 0.28, "LDA": 0.32, "RPBE": 0.32, "TASK": 0.4}, {"member": "Si-ended CoSi₂(001)", "note": "Its cell has 26 Å², with an electrode strained by up to 5%. The film is reconstructed at the face that the polarisation points towards, which can move a barrier by several tenths of an eV.", "r²SCAN+rVV10": 0.21, "PBEsol": 0.2, "LDA": 0.21, "RPBE": 0.19, "TASK": 0.14}, {"member": "Ta-ended TaN(111)", "note": "Its cell has 79 Å², with an electrode strained by up to 3%. The film is reconstructed at the face that the polarisation points towards, which can move a barrier by several tenths of an eV. It has doubts on a distorted electrode.", "r²SCAN+rVV10": 0.06, "PBEsol": 0.1, "LDA": 0.11, "RPBE": 0.08, "TASK": 0.01}, {"member": "Ti-ended TiN(111)", "note": "Its cell has 79 Å², with an electrode strained by up to 1%. The film is reconstructed at the face that the polarisation points towards, which can move a barrier by several tenths of an eV. It has doubts on the k-mesh, spin, carriers that may spill into the film in r²SCAN+rVV10 and a barrier that electrons in the film probably pin.", "r²SCAN+rVV10": 0.94, "PBEsol": 0.8, "LDA": 0.8, "RPBE": 0.86, "TASK": 1.2}, {"member": "W(110)", "note": "Its cell has 79 Å², with an electrode strained by up to 2%. It has doubts on the k-mesh.", "r²SCAN+rVV10": -0.22, "PBEsol": -0.22, "LDA": -0.21, "RPBE": -0.23, "TASK": -0.21}], "agreement": {"margin": 0.05, "all methods": {"on_each_member's_sign": {"agree": 7, "disagree": 0, "too_close_to_tell": 2}, "on_each_pair's_order": {"agree": 33, "disagree": 0, "too_close_to_tell": 3}}, "PBEsol against r²SCAN+rVV10": {"on_each_member's_sign": {"agree": 8, "disagree": 0, "too_close_to_tell": 1}, "on_each_pair's_order": {"agree": 33, "disagree": 0, "too_close_to_tell": 3}, "mean_difference": -0.0244, "mean_absolute_difference_as_percent_of_the_mean_size": 10.9, "mean_absolute_difference_in_changes_between_members_as_percent_of_their_mean_size": 10.6}, "LDA against r²SCAN+rVV10": {"on_each_member's_sign": {"agree": 8, "disagree": 0, "too_close_to_tell": 1}, "on_each_pair's_order": {"agree": 33, "disagree": 0, "too_close_to_tell": 3}, "mean_difference": -0.0133, "mean_absolute_difference_as_percent_of_the_mean_size": 10.3, "mean_absolute_difference_in_changes_between_members_as_percent_of_their_mean_size": 10.6}, "RPBE against r²SCAN+rVV10": {"on_each_member's_sign": {"agree": 8, "disagree": 0, "too_close_to_tell": 1}, "on_each_pair's_order": {"agree": 33, "disagree": 0, "too_close_to_tell": 3}, "mean_difference": -0.0189, "mean_absolute_difference_as_percent_of_the_mean_size": 8.9, "mean_absolute_difference_in_changes_between_members_as_percent_of_their_mean_size": 7.2}, "TASK against r²SCAN+rVV10": {"on_each_member's_sign": {"agree": 7, "disagree": 0, "too_close_to_tell": 2}, "on_each_pair's_order": {"agree": 33, "disagree": 0, "too_close_to_tell": 3}, "mean_difference": 0.0144, "mean_absolute_difference_as_percent_of_the_mean_size": 15.1, "mean_absolute_difference_in_changes_between_members_as_percent_of_their_mean_size": 16.0}}}, {"quantity": "the top electrode's effective screening length, in Å", "methods_and_checks": ["Each is a shorted, periodic stack at 0 K, relaxed in r²SCAN+rVV10 in VASP from one domain, with interfaces that the learned potential PET-MAD proposed. The other methods are single points on that structure. The electrodes are strained onto the film, by amounts and in cells that can differ between members. An alloy is one ordered arrangement. A stack with an electrode of pure Fe, Co or Ni has collinear spin, and any other has no spin, even if it's magnetic. A barrier is the distance from the Fermi level to the film's band edge, extrapolated to its outermost cations along the straight line of the electrostatic potential at its middle's atoms, whose slope is the field. In a polar (001) fluorite that line is fitted with a tail from each face, which falls to 31% a plane, so its field is the one that the middle would have without the faces' distortions. The effective screening length is ε₀ times the barrier's change on switching, over the displacement field's. A cubic electrode on a perovskite starts from one registry in both polarities, and otherwise each polarity has its own lowest interfaces. A change in their bonding can outweigh the imperfect screening, and reverse the sign. The barriers' changes on switching also miss our mark. Eight are a mean of 0.7 eV (130%) from measured ones, which is worse than guessing no change. SrRuO₃'s screening length on BaTiO₃ is 2.1 and 3.4 times two measured ones. An electrode twice as thick moved two stacks' changes by 0.05 eV (14 and 10%). Faces of nearly the same energy can have very different barriers, and the search can miss a lower one. Between HfO₂, Hf₀.₅Zr₀.₅O₂ and ZrO₂ on one electrode, beyond the usual shift between those films, 30% of the barriers differed by over 0.25 eV (14% of their mean), and the worst by 2.5 eV, which can reverse the change on switching. So such a difference may come from the face that was found, and not from the film or electrode."], "members": [{"member": "Mo(110)", "note": "Its cell has 79 Å², with an electrode strained by up to 3%.", "r²SCAN+rVV10": -0.021}, {"member": "N-ended TiN(111)", "note": "Its cell has 79 Å², with an electrode strained by up to 1%. The film is reconstructed at the face that the polarisation points towards, which can move a barrier by several tenths of an eV. It has doubts on a distorted electrode.", "r²SCAN+rVV10": -0.07}, {"member": "O-ended IrO₂(100)", "note": "Its cell has 79 Å², with an electrode strained by up to 5%. The film is reconstructed at both faces, which can move a barrier by several tenths of an eV. It has doubts on a distorted electrode and spin.", "r²SCAN+rVV10": 0.027}, {"member": "O-ended RuO₂(100)", "note": "Its cell has 79 Å², with an electrode strained by up to 4%. The film is reconstructed at both faces, which can move a barrier by several tenths of an eV. It has doubts on spin.", "r²SCAN+rVV10": 0.005}, {"member": "RuAl(110)", "note": "Its cell has 79 Å², with an electrode strained by up to 3%. The film is reconstructed at the face that the polarisation points towards, which can move a barrier by several tenths of an eV.", "r²SCAN+rVV10": 0.031}, {"member": "Si-ended CoSi₂(001)", "note": "Its cell has 26 Å², with an electrode strained by up to 5%. The film is reconstructed at the face that the polarisation points towards, which can move a barrier by several tenths of an eV.", "r²SCAN+rVV10": 0.017}, {"member": "Ta-ended TaN(111)", "note": "Its cell has 79 Å², with an electrode strained by up to 3%. The film is reconstructed at the face that the polarisation points towards, which can move a barrier by several tenths of an eV. It has doubts on a distorted electrode.", "r²SCAN+rVV10": 0.005}, {"member": "Ti-ended TiN(111)", "note": "Its cell has 79 Å², with an electrode strained by up to 1%. The film is reconstructed at the face that the polarisation points towards, which can move a barrier by several tenths of an eV. It has doubts on the k-mesh, spin, carriers that may spill into the film in r²SCAN+rVV10 and a barrier that electrons in the film probably pin.", "r²SCAN+rVV10": 0.091}, {"member": "W(110)", "note": "Its cell has 79 Å², with an electrode strained by up to 2%. It has doubts on the k-mesh.", "r²SCAN+rVV10": -0.016}]}, {"quantity": "the built-in voltage, as the top's electron barrier less the bottom's at no displacement field, in V", "methods_and_checks": ["Each is a shorted, periodic stack at 0 K, relaxed in r²SCAN+rVV10 in VASP from one domain, with interfaces that the learned potential PET-MAD proposed. The other methods are single points on that structure. The electrodes are strained onto the film, by amounts and in cells that can differ between members. An alloy is one ordered arrangement. A stack with an electrode of pure Fe, Co or Ni has collinear spin, and any other has no spin, even if it's magnetic. A barrier is the distance from the Fermi level to the film's band edge, extrapolated to its outermost cations along the straight line of the electrostatic potential at its middle's atoms, whose slope is the field. In a polar (001) fluorite that line is fitted with a tail from each face, which falls to 31% a plane, so its field is the one that the middle would have without the faces' distortions. The four built-in voltages that we checked against measurements were a mean of 1.3 V (about 190%) off, and two had the wrong sign. Faces of nearly the same energy can have very different barriers, and the search can miss a lower one. Between HfO₂, Hf₀.₅Zr₀.₅O₂ and ZrO₂ on one electrode, beyond the usual shift between those films, 30% of the barriers differed by over 0.25 eV (14% of their mean), and the worst by 2.5 eV, which can reverse the change on switching. So such a difference may come from the face that was found, and not from the film or electrode."], "members": [{"member": "Mo(110)", "note": "Its cell has 79 Å², with an electrode strained by up to 3%.", "r²SCAN+rVV10": -0.01, "PBEsol": -0.01, "LDA": 0.0, "RPBE": -0.01, "TASK": 0.0}, {"member": "N-ended TiN(111)", "note": "Its cell has 79 Å², with an electrode strained by up to 1%. The film is reconstructed at the face that the polarisation points towards, which can move a barrier by several tenths of an eV. It has doubts on a distorted electrode.", "r²SCAN+rVV10": -0.31, "PBEsol": -0.27, "LDA": -0.27, "RPBE": -0.28, "TASK": -0.34}, {"member": "O-ended IrO₂(100)", "note": "Its cell has 79 Å², with an electrode strained by up to 5%. The film is reconstructed at both faces, which can move a barrier by several tenths of an eV. It has doubts on a distorted electrode and spin.", "r²SCAN+rVV10": 0.4, "PBEsol": 0.38, "LDA": 0.38, "RPBE": 0.38, "TASK": 0.42}, {"member": "O-ended RuO₂(100)", "note": "Its cell has 79 Å², with an electrode strained by up to 4%. The film is reconstructed at both faces, which can move a barrier by several tenths of an eV. It has doubts on spin.", "r²SCAN+rVV10": 0.65, "PBEsol": 0.6, "LDA": 0.6, "RPBE": 0.61, "TASK": 0.71}, {"member": "RuAl(110)", "note": "Its cell has 79 Å², with an electrode strained by up to 3%. The film is reconstructed at the face that the polarisation points towards, which can move a barrier by several tenths of an eV.", "r²SCAN+rVV10": -0.08, "PBEsol": -0.05, "LDA": -0.05, "RPBE": -0.07, "TASK": -0.09}, {"member": "Si-ended CoSi₂(001)", "note": "Its cell has 26 Å², with an electrode strained by up to 5%. The film is reconstructed at the face that the polarisation points towards, which can move a barrier by several tenths of an eV.", "r²SCAN+rVV10": -0.41, "PBEsol": -0.34, "LDA": -0.35, "RPBE": -0.37, "TASK": -0.47}, {"member": "Ta-ended TaN(111)", "note": "Its cell has 79 Å², with an electrode strained by up to 3%. The film is reconstructed at the face that the polarisation points towards, which can move a barrier by several tenths of an eV. It has doubts on a distorted electrode.", "r²SCAN+rVV10": -0.42, "PBEsol": -0.41, "LDA": -0.4, "RPBE": -0.41, "TASK": -0.4}, {"member": "Ti-ended TiN(111)", "note": "Its cell has 79 Å², with an electrode strained by up to 1%. The film is reconstructed at the face that the polarisation points towards, which can move a barrier by several tenths of an eV. It has doubts on the k-mesh, spin, carriers that may spill into the film in r²SCAN+rVV10 and a barrier that electrons in the film probably pin.", "r²SCAN+rVV10": 0.13, "PBEsol": 0.17, "LDA": 0.17, "RPBE": 0.14, "TASK": 0.07}, {"member": "W(110)", "note": "Its cell has 79 Å², with an electrode strained by up to 2%. It has doubts on the k-mesh.", "r²SCAN+rVV10": 0.04, "PBEsol": 0.04, "LDA": 0.05, "RPBE": 0.04, "TASK": 0.06}], "agreement": {"margin": 0.05, "all methods": {"on_each_member's_sign": {"agree": 6, "disagree": 0, "too_close_to_tell": 3}, "on_each_pair's_order": {"agree": 32, "disagree": 1, "too_close_to_tell": 3}}, "PBEsol against r²SCAN+rVV10": {"on_each_member's_sign": {"agree": 6, "disagree": 0, "too_close_to_tell": 3}, "on_each_pair's_order": {"agree": 33, "disagree": 0, "too_close_to_tell": 3}, "mean_difference": 0.0133, "mean_absolute_difference_as_percent_of_the_mean_size": 10.6, "mean_absolute_difference_in_changes_between_members_as_percent_of_their_mean_size": 10.0}, "LDA against r²SCAN+rVV10": {"on_each_member's_sign": {"agree": 6, "disagree": 0, "too_close_to_tell": 3}, "on_each_pair's_order": {"agree": 33, "disagree": 0, "too_close_to_tell": 3}, "mean_difference": 0.0156, "mean_absolute_difference_as_percent_of_the_mean_size": 11.4, "mean_absolute_difference_in_changes_between_members_as_percent_of_their_mean_size": 9.1}, "RPBE against r²SCAN+rVV10": {"on_each_member's_sign": {"agree": 7, "disagree": 0, "too_close_to_tell": 2}, "on_each_pair's_order": {"agree": 34, "disagree": 0, "too_close_to_tell": 2}, "mean_difference": 0.00444, "mean_absolute_difference_as_percent_of_the_mean_size": 6.5, "mean_absolute_difference_in_changes_between_members_as_percent_of_their_mean_size": 6.5}, "TASK against r²SCAN+rVV10": {"on_each_member's_sign": {"agree": 7, "disagree": 0, "too_close_to_tell": 2}, "on_each_pair's_order": {"agree": 33, "disagree": 0, "too_close_to_tell": 3}, "mean_difference": -0.00333, "mean_absolute_difference_as_percent_of_the_mean_size": 11.8, "mean_absolute_difference_in_changes_between_members_as_percent_of_their_mean_size": 11.0}}}, {"quantity": "the energy polarised upwards less downwards, in J/m²", "methods_and_checks": ["Each is a shorted, periodic stack at 0 K, relaxed in r²SCAN+rVV10 in VASP from one domain, with interfaces that the learned potential PET-MAD proposed. The other methods are single points on that structure. The electrodes are strained onto the film, by amounts and in cells that can differ between members. An alloy is one ordered arrangement. A stack with an electrode of pure Fe, Co or Ni has collinear spin, and any other has no spin, even if it's magnetic. These energies have no measured values to be checked against. Faces of nearly the same energy can have very different barriers, and the search can miss a lower one. Between HfO₂, Hf₀.₅Zr₀.₅O₂ and ZrO₂ on one electrode, beyond the usual shift between those films, 30% of the barriers differed by over 0.25 eV (14% of their mean), and the worst by 2.5 eV, which can reverse the change on switching. So such a difference may come from the face that was found, and not from the film or electrode."], "members": [{"member": "Mo(110)", "note": "Its cell has 79 Å², with an electrode strained by up to 3%.", "r²SCAN+rVV10": -0.2, "PBEsol": -0.17, "LDA": -0.19, "RPBE": -0.16}, {"member": "N-ended TiN(111)", "note": "Its cell has 79 Å², with an electrode strained by up to 1%. The film is reconstructed at the face that the polarisation points towards, which can move a barrier by several tenths of an eV. It has doubts on a distorted electrode.", "r²SCAN+rVV10": 0.81, "PBEsol": 0.83, "LDA": 0.82, "RPBE": 0.73}, {"member": "O-ended IrO₂(100)", "note": "Its cell has 79 Å², with an electrode strained by up to 5%. The film is reconstructed at both faces, which can move a barrier by several tenths of an eV. It has doubts on a distorted electrode and spin.", "r²SCAN+rVV10": -0.17, "PBEsol": -0.23, "LDA": -0.25, "RPBE": -0.12}, {"member": "O-ended RuO₂(100)", "note": "Its cell has 79 Å², with an electrode strained by up to 4%. The film is reconstructed at both faces, which can move a barrier by several tenths of an eV. It has doubts on spin.", "r²SCAN+rVV10": -0.59, "PBEsol": -0.55, "LDA": -0.58, "RPBE": -0.41}, {"member": "RuAl(110)", "note": "Its cell has 79 Å², with an electrode strained by up to 3%. The film is reconstructed at the face that the polarisation points towards, which can move a barrier by several tenths of an eV.", "r²SCAN+rVV10": -0.25, "PBEsol": -0.33, "LDA": -0.33, "RPBE": -0.33}, {"member": "Si-ended CoSi₂(001)", "note": "Its cell has 26 Å², with an electrode strained by up to 5%. The film is reconstructed at the face that the polarisation points towards, which can move a barrier by several tenths of an eV.", "r²SCAN+rVV10": 0.53, "PBEsol": 0.57, "LDA": 0.59, "RPBE": 0.44}, {"member": "Ta-ended TaN(111)", "note": "Its cell has 79 Å², with an electrode strained by up to 3%. The film is reconstructed at the face that the polarisation points towards, which can move a barrier by several tenths of an eV. It has doubts on a distorted electrode.", "r²SCAN+rVV10": 0.54, "PBEsol": 0.53, "LDA": 0.49, "RPBE": 0.54}, {"member": "Ti-ended TiN(111)", "note": "Its cell has 79 Å², with an electrode strained by up to 1%. The film is reconstructed at the face that the polarisation points towards, which can move a barrier by several tenths of an eV. It has doubts on the k-mesh, spin, carriers that may spill into the film in r²SCAN+rVV10 and a barrier that electrons in the film probably pin.", "r²SCAN+rVV10": 0.03, "PBEsol": 0.0, "LDA": 0.0, "RPBE": -0.03}, {"member": "W(110)", "note": "Its cell has 79 Å², with an electrode strained by up to 2%. It has doubts on the k-mesh.", "r²SCAN+rVV10": -0.01, "PBEsol": -0.01, "LDA": -0.03, "RPBE": 0.04}], "agreement": {"margin": 0.03, "all methods": {"on_each_member's_sign": {"agree": 7, "disagree": 0, "too_close_to_tell": 2}, "on_each_pair's_order": {"agree": 33, "disagree": 3}}, "PBEsol against r²SCAN+rVV10": {"on_each_member's_sign": {"agree": 7, "disagree": 0, "too_close_to_tell": 2}, "on_each_pair's_order": {"agree": 33, "disagree": 0, "too_close_to_tell": 3}, "mean_difference": -0.00556, "mean_absolute_difference_as_percent_of_the_mean_size": 9.9, "mean_absolute_difference_in_changes_between_members_as_percent_of_their_mean_size": 9.7}, "LDA against r²SCAN+rVV10": {"on_each_member's_sign": {"agree": 7, "disagree": 0, "too_close_to_tell": 2}, "on_each_pair's_order": {"agree": 33, "disagree": 0, "too_close_to_tell": 3}, "mean_difference": -0.0189, "mean_absolute_difference_as_percent_of_the_mean_size": 11.2, "mean_absolute_difference_in_changes_between_members_as_percent_of_their_mean_size": 10.3}, "RPBE against r²SCAN+rVV10": {"on_each_member's_sign": {"agree": 7, "disagree": 0, "too_close_to_tell": 2}, "on_each_pair's_order": {"agree": 33, "disagree": 1, "too_close_to_tell": 2}, "mean_difference": 0.00111, "mean_absolute_difference_as_percent_of_the_mean_size": 20.1, "mean_absolute_difference_in_changes_between_members_as_percent_of_their_mean_size": 19.0}}}, {"quantity": "the energy of the change, with the film polarised upwards, in eV for each atom or OH added, removed or replaced, against the gases' molecules", "methods_and_checks": ["Each is a shorted, periodic stack at 0 K, relaxed in r²SCAN+rVV10 in VASP from one domain, with interfaces that the learned potential PET-MAD proposed. The other methods are single points on that structure. The electrodes are strained onto the film, by amounts and in cells that can differ between members. An alloy is one ordered arrangement. A stack with an electrode of pure Fe, Co or Ni has collinear spin, and any other has no spin, even if it's magnetic. These energies have no measured values to be checked against. Faces of nearly the same energy can have very different barriers, and the search can miss a lower one. Between HfO₂, Hf₀.₅Zr₀.₅O₂ and ZrO₂ on one electrode, beyond the usual shift between those films, 30% of the barriers differed by over 0.25 eV (14% of their mean), and the worst by 2.5 eV, which can reverse the change on switching. So such a difference may come from the face that was found, and not from the film or electrode."], "members": [{"member": "Mo(110)", "note": "Its cell has 79 Å², with an electrode strained by up to 3%.", "r²SCAN+rVV10": -2.34, "PBEsol": -2.18, "LDA": -2.55, "RPBE": -1.55}, {"member": "N-ended TiN(111)", "note": "Its cell has 79 Å², with an electrode strained by up to 1%. The film is reconstructed at the face that the polarisation points towards, which can move a barrier by several tenths of an eV. It has doubts on a distorted electrode.", "r²SCAN+rVV10": 1.44, "PBEsol": 1.33, "LDA": 1.1, "RPBE": 1.55}, {"member": "O-ended IrO₂(100)", "note": "Its cell has 79 Å², with an electrode strained by up to 5%. The film is reconstructed at both faces, which can move a barrier by several tenths of an eV. It has doubts on a distorted electrode and spin.", "r²SCAN+rVV10": 1.72, "PBEsol": 1.52, "LDA": 1.24, "RPBE": 2.11}, {"member": "O-ended RuO₂(100)", "note": "Its cell has 79 Å², with an electrode strained by up to 4%. The film is reconstructed at both faces, which can move a barrier by several tenths of an eV. It has doubts on spin.", "r²SCAN+rVV10": 1.29, "PBEsol": 1.24, "LDA": 0.92, "RPBE": 2.0}, {"member": "RuAl(110)", "note": "Its cell has 79 Å², with an electrode strained by up to 3%. The film is reconstructed at the face that the polarisation points towards, which can move a barrier by several tenths of an eV.", "r²SCAN+rVV10": -1.42, "PBEsol": -1.37, "LDA": -1.75, "RPBE": -0.79}, {"member": "Si-ended CoSi₂(001)", "note": "Its cell has 26 Å², with an electrode strained by up to 5%. The film is reconstructed at the face that the polarisation points towards, which can move a barrier by several tenths of an eV.", "r²SCAN+rVV10": -0.93, "PBEsol": -0.7, "LDA": -1.04, "RPBE": -0.31}, {"member": "Ta-ended TaN(111)", "note": "Its cell has 79 Å², with an electrode strained by up to 3%. The film is reconstructed at the face that the polarisation points towards, which can move a barrier by several tenths of an eV. It has doubts on a distorted electrode.", "r²SCAN+rVV10": -3.28, "PBEsol": -3.04, "LDA": -3.49, "RPBE": -2.41}, {"member": "Ti-ended TiN(111)", "note": "Its cell has 79 Å², with an electrode strained by up to 1%. The film is reconstructed at the face that the polarisation points towards, which can move a barrier by several tenths of an eV. It has doubts on the k-mesh, spin, carriers that may spill into the film in r²SCAN+rVV10 and a barrier that electrons in the film probably pin.", "r²SCAN+rVV10": -3.8, "PBEsol": -3.51, "LDA": -3.88, "RPBE": -2.97}, {"member": "W(110)", "note": "Its cell has 79 Å², with an electrode strained by up to 2%. It has doubts on the k-mesh.", "r²SCAN+rVV10": -2.25, "PBEsol": -2.13, "LDA": -2.5, "RPBE": -1.43}], "agreement": {"margin": 0.05, "all methods": {"on_each_member's_sign": {"agree": 9, "disagree": 0}, "on_each_pair's_order": {"agree": 34, "disagree": 1, "too_close_to_tell": 1}}, "PBEsol against r²SCAN+rVV10": {"on_each_member's_sign": {"agree": 9, "disagree": 0}, "on_each_pair's_order": {"agree": 35, "disagree": 0, "too_close_to_tell": 1}, "mean_difference": 0.0811, "mean_absolute_difference_as_percent_of_the_mean_size": 7.9, "mean_absolute_difference_in_changes_between_members_as_percent_of_their_mean_size": 8.2}, "LDA against r²SCAN+rVV10": {"on_each_member's_sign": {"agree": 9, "disagree": 0}, "on_each_pair's_order": {"agree": 35, "disagree": 0, "too_close_to_tell": 1}, "mean_difference": -0.264, "mean_absolute_difference_as_percent_of_the_mean_size": 12.9, "mean_absolute_difference_in_changes_between_members_as_percent_of_their_mean_size": 6.2}, "RPBE against r²SCAN+rVV10": {"on_each_member's_sign": {"agree": 9, "disagree": 0}, "on_each_pair's_order": {"agree": 35, "disagree": 1}, "mean_difference": 0.641, "mean_absolute_difference_as_percent_of_the_mean_size": 31.2, "mean_absolute_difference_in_changes_between_members_as_percent_of_their_mean_size": 11.0}}}, {"quantity": "the energy of the change, with the film polarised downwards, in eV for each atom or OH added, removed or replaced, against the gases' molecules", "methods_and_checks": ["Each is a shorted, periodic stack at 0 K, relaxed in r²SCAN+rVV10 in VASP from one domain, with interfaces that the learned potential PET-MAD proposed. The other methods are single points on that structure. The electrodes are strained onto the film, by amounts and in cells that can differ between members. An alloy is one ordered arrangement. A stack with an electrode of pure Fe, Co or Ni has collinear spin, and any other has no spin, even if it's magnetic. These energies have no measured values to be checked against. Faces of nearly the same energy can have very different barriers, and the search can miss a lower one. Between HfO₂, Hf₀.₅Zr₀.₅O₂ and ZrO₂ on one electrode, beyond the usual shift between those films, 30% of the barriers differed by over 0.25 eV (14% of their mean), and the worst by 2.5 eV, which can reverse the change on switching. So such a difference may come from the face that was found, and not from the film or electrode."], "members": [{"member": "Mo(110)", "note": "Its cell has 79 Å², with an electrode strained by up to 3%.", "r²SCAN+rVV10": -2.01, "PBEsol": -1.89, "LDA": -2.24, "RPBE": -1.29}, {"member": "N-ended TiN(111)", "note": "Its cell has 79 Å², with an electrode strained by up to 1%. The film is reconstructed at the face that the polarisation points towards, which can move a barrier by several tenths of an eV. It has doubts on a distorted electrode.", "r²SCAN+rVV10": 0.11, "PBEsol": -0.03, "LDA": -0.26, "RPBE": 0.35}, {"member": "O-ended IrO₂(100)", "note": "Its cell has 79 Å², with an electrode strained by up to 5%. The film is reconstructed at both faces, which can move a barrier by several tenths of an eV. It has doubts on a distorted electrode and spin.", "r²SCAN+rVV10": 2.0, "PBEsol": 1.89, "LDA": 1.65, "RPBE": 2.31}, {"member": "O-ended RuO₂(100)", "note": "Its cell has 79 Å², with an electrode strained by up to 4%. The film is reconstructed at both faces, which can move a barrier by several tenths of an eV. It has doubts on spin.", "r²SCAN+rVV10": 2.26, "PBEsol": 2.15, "LDA": 1.87, "RPBE": 2.68}, {"member": "RuAl(110)", "note": "Its cell has 79 Å², with an electrode strained by up to 3%. The film is reconstructed at the face that the polarisation points towards, which can move a barrier by several tenths of an eV.", "r²SCAN+rVV10": -1.01, "PBEsol": -0.83, "LDA": -1.2, "RPBE": -0.25}, {"member": "Si-ended CoSi₂(001)", "note": "Its cell has 26 Å², with an electrode strained by up to 5%. The film is reconstructed at the face that the polarisation points towards, which can move a barrier by several tenths of an eV.", "r²SCAN+rVV10": -1.8, "PBEsol": -1.65, "LDA": -2.01, "RPBE": -1.04}, {"member": "Ta-ended TaN(111)", "note": "Its cell has 79 Å², with an electrode strained by up to 3%. The film is reconstructed at the face that the polarisation points towards, which can move a barrier by several tenths of an eV. It has doubts on a distorted electrode.", "r²SCAN+rVV10": -4.17, "PBEsol": -3.91, "LDA": -4.3, "RPBE": -3.3}, {"member": "Ti-ended TiN(111)", "note": "Its cell has 79 Å², with an electrode strained by up to 1%. The film is reconstructed at the face that the polarisation points towards, which can move a barrier by several tenths of an eV. It has doubts on the k-mesh, spin, carriers that may spill into the film in r²SCAN+rVV10 and a barrier that electrons in the film probably pin.", "r²SCAN+rVV10": -3.85, "PBEsol": -3.5, "LDA": -3.88, "RPBE": -2.92}, {"member": "W(110)", "note": "Its cell has 79 Å², with an electrode strained by up to 2%. It has doubts on the k-mesh.", "r²SCAN+rVV10": -2.23, "PBEsol": -2.1, "LDA": -2.45, "RPBE": -1.5}], "agreement": {"margin": 0.05, "all methods": {"on_each_member's_sign": {"agree": 8, "disagree": 1}, "on_each_pair's_order": {"agree": 36, "disagree": 0}}, "PBEsol against r²SCAN+rVV10": {"on_each_member's_sign": {"agree": 8, "disagree": 0, "too_close_to_tell": 1}, "on_each_pair's_order": {"agree": 36, "disagree": 0}, "mean_difference": 0.0922, "mean_absolute_difference_as_percent_of_the_mean_size": 8.0, "mean_absolute_difference_in_changes_between_members_as_percent_of_their_mean_size": 7.5}, "LDA against r²SCAN+rVV10": {"on_each_member's_sign": {"agree": 8, "disagree": 1}, "on_each_pair's_order": {"agree": 36, "disagree": 0}, "mean_difference": -0.236, "mean_absolute_difference_as_percent_of_the_mean_size": 10.9, "mean_absolute_difference_in_changes_between_members_as_percent_of_their_mean_size": 5.1}, "RPBE against r²SCAN+rVV10": {"on_each_member's_sign": {"agree": 9, "disagree": 0}, "on_each_pair's_order": {"agree": 36, "disagree": 0}, "mean_difference": 0.638, "mean_absolute_difference_as_percent_of_the_mean_size": 29.5, "mean_absolute_difference_in_changes_between_members_as_percent_of_their_mean_size": 10.5}}}]}